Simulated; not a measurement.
{"formula": "CuMoO3F2", "space_group": "P2_1/m", "property": "orbital make-up of the electronic states", "method": {"name": "r²SCAN+U (U = 3 eV on Cu and 2.7 eV on Mo), with Löwdin's projections of the states", "program": "our DFT code", "known_error": "In our tests on eleven compounds of Cr to Ni, VASP's U, which acts on other orbitals than our DFT code's, gave the d states 1 to 9 points more of the valence edge, in one made the lowest empty state another band's, and moved the d states' centre up by up to 0.4 eV and the anion's p down by up to 0.6 in the five where those were compared, while another choice of orbitals often changes a share by 10 to 60% of itself."}, "notes": ["Our DFT code projects the states on free atoms' orbitals, made orthogonal by Löwdin's method, and our own script averages over energy, so counts and shares are approximate.", "A shell's centre is the mean energy of the middle 80% of its filled states, over all its element's atoms, and its marks are the means around their 10% and 90% points. Its count includes its share of the bonds, so a formally empty shell has one too.", "What a shell has below the lowest energy that is counted, as in the 2s bands of N, O and F, is left out, so its count can be short.", "Energies are from the valence-band top, and states are counted down to −12 eV. A shell may have gaps between its marks, so its centre is a mean and needn't be a level. Weight in a distant band can pull a mark far out, and the centre too.", "The U lowers the filled states of the shell that it acts on and raises the empty ones, so these figures depend on its size.", "The shares of the highest filled and the lowest empty state are means over any states that are degenerate with them. Those within 0.3 eV can differ, since a flatter band nearby can outweigh that state.", "The rest of the states lies in shells that aren't named, such as most elements' outer s, or in no orbital, as between the atoms. Most metals' empty p shells aren't projected on, so their neighbours' counts and shares take in part of that weight.", "The remaining notes are on the crystal's structure and ground state.", "In our tests on ten oxides and oxychlorides of divalent Cu, the gap in r²SCAN with a U missed measured ones by 0.4 eV on average, and was from 1.0 too narrow to 0.4 too wide.", "r²SCAN+U can choose the wrong magnetic order, or give one to a crystal that really has none."], "caution": "The crystal's structure or ground state is in some doubt; see the notes after the results.", "structure": {"cell": {"a": 3.651, "b": 9.64, "c": 5.239, "beta": 105.89}, "sites": [["Cu", "2a", 0, 0, 0], ["Mo", "2e", 0.2177, 0.25, 0.5303], ["O", "2e", 0.7489, 0.25, 0.6228], ["O", "4f", 0.1275, 0.1108, 0.313], ["F", "4f", 0.3447, 0.1085, 0.8594]], "relaxed_in": "r²SCAN+U (U = 3 eV on Cu and 2.7 eV on Mo)", "starting_structure": "a calculated one from the Open Quantum Materials Database"}, "values": {"filled_shells": {"Cu 3d": {"electrons_per_atom": 9.1, "centre_eV": -2.83, "lower_mark_eV": -5.1, "upper_mark_eV": -0.9}, "Mo 4d": {"electrons_per_atom": 3.2, "centre_eV": -4.01, "lower_mark_eV": -5.7, "upper_mark_eV": -2.0}, "O 2p": {"electrons_per_atom": 4.7, "centre_eV": -2.3, "lower_mark_eV": -5.1, "upper_mark_eV": -0.3}, "F 2p": {"electrons_per_atom": 5.7, "centre_eV": -2.77, "lower_mark_eV": -5.0, "upper_mark_eV": -1.0}}, "shares_within_0.3_eV_of_the_valence_band_top_percent": {"O 2p": 75, "F 2p": 12, "Cu 3d": 11, "the rest": 1}, "shares_within_0.3_eV_of_the_conduction_band_bottom_percent": {"Cu 3d": 67, "O 2p": 9, "F 2p": 9, "Mo 4d": 9, "the rest": 6}, "shares_of_the_highest_filled_state_percent": {"O 2p": 71, "F 2p": 17, "Cu 3d": 10, "Mo 4d": 1, "the rest": 1}, "shares_of_the_lowest_empty_state_percent": {"Cu 3d": 64, "Mo 4d": 13, "O 2p": 9, "F 2p": 8, "the rest": 7}}, "ground_state": {"method": "r²SCAN+U", "program": "our DFT code", "energy_above_hull_meV_per_atom": 0, "magnetic_order": "antiferromagnetic"}, "notes_on_the_results": {"notes": ["The remaining notes are on the crystal's structure and ground state.", "The electrons with a U may settle in several states, and this is the lowest that a search found in this cell."]}, "run_times": {"this_property": ["Our DFT code, r²SCAN+U single point with density of states (28 atoms, 63 k-points, 540-point k-mesh for the density of states, spin-polarised): 2.4 min on 16 vCPUs (AMD EPYC)."]}}